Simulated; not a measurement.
{"formula": "Sn2TeS6", "space_group": "P-31m", "property": "one free layer's structure and bands, and the energy to peel it off the crystal", "method": {"name": "r²SCAN+rVV10, with HSE06 for the gap that is marked so", "program": "dft", "known_error": "In our tests its exfoliation energies lay within the wide scatter of measurements for three crystals and 35% under the one measurement for a fourth, the gaps of 11 monolayers were on average a fifth narrower than tunnelling spectra give on a substrate (which itself narrows them), and the ionisation energies of three dichalcogenides were within 0.15 eV of the usual values on a substrate, so that with the narrow gaps their affinities came out 0.4 to 0.6 eV too large, while wide-gap BN's ionisation energy was 1.5 eV too small. Those tests were all without HSE06."}, "notes": ["Here k is in the reciprocal vectors of the layer's cell.", "The layer's other figures leave out spin–orbit coupling.", "The shortest contact between the crystal's layers is S–S.", "The layer was relaxed with about 14 Å of vacuum between its images, keeping its symmetry, and wasn't tested for distortions or unstable vibrations. Its cell is converged to about 0.3% by its stress, with any steps made between relaxations in fixed cells.", "The space group and the ground state are the bulk crystal's, as are the sizes of the errors in the later notes, though their warnings about the method hold for the layer too.", "The remaining notes are on the crystal's structure and ground state.", "Without spin–orbit coupling, a narrow gap in r²SCAN+rVV10 of a compound of Sb, Te, Hg or Tl can be too wide as well as too narrow."], "caution": "Some of these results are doubtful; see the notes after them.", "values": {"exfoliation_energy_meV_per_Å2": 16.1, "exfoliation_energy_meV_per_atom": 64, "layer_band_gap_eV": 1.38, "layer_gap_is_direct": false, "layer_least_direct_gap_eV": 1.95, "layer_valence_top_at": "a point 0.3 of the way from Γ to K", "layer_conduction_bottom_at": "a point near k = (0.36, 0.28)", "layer_band_gap_hse06_eV": 1.79, "layer_band_gap_with_spin_orbit_eV": 1.35, "layer_ionisation_energy_eV": 6.35, "layer_electron_affinity_eV": 4.97, "layer_magnetic_order": "none", "layer_thickness_between_outermost_nuclei_Å": 2.97, "layer_strain_when_freed_percent": 0.0, "layer_spacing_in_the_crystal_Å": 5.99, "shortest_contact_between_layers_Å": 3.61}, "structure": {"free_layer": {"layer_group_in_its_standard_setting": "p-31m", "cell": {"a": 6.427, "b": 6.427, "gamma": 120.0}, "columns": ["element", "x", "y", "height_Å"], "atoms": [["Sn", 0.3333, 0.6667, 0.0], ["Sn", 0.6667, 0.3333, 0.0], ["Te", 0.0, 0.0, 0.0], ["S", 0.0, 0.3459, -1.486], ["S", 0.3459, 0.0, -1.486], ["S", 0.6541, 0.6541, -1.486], ["S", 0.0, 0.6541, 1.486], ["S", 0.3459, 0.3459, 1.486], ["S", 0.6541, 0.0, 1.486]], "relaxed_in": "r²SCAN+rVV10"}, "bulk_crystal": {"cell": {"a": 6.427, "c": 5.988}, "sites": [["Sn", "2c", "1/3", "2/3", 0], ["Te", "1a", 0, 0, 0], ["S", "6k", 0.3456, 0, 0.2485]], "relaxed_in": "r²SCAN+rVV10", "starting_structure": "a calculated one from the Alexandria database"}}, "ground_state": {"method": "r²SCAN+rVV10", "program": "dft", "energy_above_hull_meV_per_atom": 38, "magnetic_order": "none"}, "notes_on_the_results": {"notes": ["Where the edges lie is less sure than the gap, since other valleys may come close.", "In HSE06, by the DFT code, at the same positions and without spin–orbit coupling, the layer's gap is 1.79 eV, indirect by 0.62 eV. The crystal's gap in HSE06 is 1.38 eV.", "In the DFT code's r²SCAN+rVV10, the layer's gap is 1.35 eV with spin–orbit coupling and 1.38 eV without."]}, "run_times": {"this_property": ["r²SCAN+rVV10 single point, 8 runs (9 atoms): from 8 s to 25 s (both of those: 175 k-points) on 4 vCPUs (AMD EPYC), summing to 1.7 min.", "r²SCAN+rVV10 relaxation in a fixed cell, 2 runs (9 atoms, 25 k-points, cell with vacuum, 4 steps): 13 to 19 s each on 4 vCPUs (AMD EPYC).", "r²SCAN+rVV10 single point with band energies, 2 runs (9 atoms, 16 k-points, bands at 18 k-points, cell with vacuum): 12 to 21 s each on 4 vCPUs (AMD EPYC).", "r²SCAN+rVV10 single point with band energies, 4 runs (9 atoms, 16 k-points, cell with vacuum): from 10 s (bands at 58 k-points) to 18 s (bands at 82 k-points) on 16 vCPUs (AMD EPYC), summing to 53 s.", "HSE06 single point with band energies (9 atoms, 48 k-points, bands at 4 k-points): 26 s on 32 vCPUs (AMD EPYC).", "HSE06 single point with band energies (9 atoms, 81 k-points, bands at 3 k-points): 21 s on 16 vCPUs (AMD EPYC).", "r²SCAN+rVV10+SOC single point with band energies (9 atoms, 12 k-points, bands at 14 k-points, cell with vacuum): 11 s on 16 vCPUs (AMD EPYC).", "Together these used 48 vCPU-minutes."]}}